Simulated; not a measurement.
{"property": "XPS core-level shifts at a defect", "host": "α-quartz SiO₂", "formula": "SiO2", "space_group": "P3_221", "defect": "Ga on a site of Si next to S on a site of O", "symbol": "Ga_Si–S_O(-1)", "charge": -1, "series": ["Core-level shifts of S in α-quartz SiO₂", "Core-level shifts of Ga in α-quartz SiO₂", "Core-level shifts of the host's atoms around a guest on a site of Si next to S on a site of O in α-quartz SiO₂"], "method": "Every value is calculated by DFT, and not measured, in the plane-wave PAW program VASP 6.6.1. The cell has 144 sites, on a lattice from r²SCAN in our DFT code, with one mean-value k-point, a cutoff of 410 eV, a finer grid for the density than usual and the PAW files Ga_d_GW, O, S_GW and Si_GW. The start is the lowest state of this charge in an earlier search of many sites, shapes and spins, in r²SCAN and HSE06. Its relaxation is in the meta-GGA r²SCAN, as a closed shell. That state's bonds, charges and core levels are used to choose at most three atoms, within 5.5 Å of the defect. On that structure, r²SCAN, the screened hybrid HSE06 and the GGA PBEsol give each one's binding energy as the difference of two total energies (ΔSCF), without and with a whole core hole. Its electron leaves the cell, the valence electrons relax, and the atoms and the other core electrons are held. The hole has no spin, and there is no spin–orbit coupling. Such an energy holds a constant of the PAW file, so only its shift is given, from a reference in the same supercell. Our own code aligns each cell with the perfect one by its far atoms' core levels, and takes out the potential of a charged defect's images, as Kumagai and Oba's point charges (Phys. Rev. B 89, 195205) in the crystal's calculated static permittivity. Bader charges are from critic2, with the smooth valence density summed in the whole density's basins, so they can differ from all-electron ones. The warm-ups start from neutral atoms' density, which in a charged cell draws a harmless warning from VASP's mixer (BRMIX).", "definitions": "A positive shift is to a higher binding energy. It's that between two peaks of one sample, with one Fermi level, in the limit of few defects. A defect that moves the Fermi level also moves all the peaks together, which isn't counted. A charged defect's own potential is counted, with no screening by free carriers or by a nearby defect of the other sign. The initial-state part is from the Kohn–Sham core level in the ground state, and the screening part is the rest, which is negative where the electrons screen the hole better than at the reference. The final state is the one that an SCF with a closed shell reached, and there are no satellites, widths or intensities. Few atoms lie beside a dilute defect, so a shift doesn't show that its peak could be seen. A small v is a vacancy.", "lab_check": "This method missed its lab check, whose mark was a mean miss of 25%. On 36 shifts of a host's atom with one or two known bonds changed, r²SCAN's mean miss was 0.63 eV, or 56% of the measured shifts' mean size (59% in HSE06 and 52% in PBEsol). Of the 34 that were measured at 0.3 eV or more, it gave 33 the right sign and 1 almost no shift, but it gave the smaller shift of Si–H in silicon the wrong sign. All are lines of O, C, Si, Ge or As, so no metal's line was checked, and none was measured at a lone defect in a bulk crystal. They are of the same bond at a surface, at an interface or in a film, where its strain, screening and charge differ. Our shift was too large in 13 of the 14 where our defect was charged (mostly O–H), and too small in 15 of the 22 where it was neutral. On 6 shifts between two forms of a guest, mostly in heavily doped or implanted samples, r²SCAN's mean miss was 2.55 eV (89%), with every sign right. Most of that miss is from two shifts in SiO₂ between forms of opposite charge, which it made about 2.5 times too large.", "known_error": "In our tests in r²SCAN, a cell about twice as large moved 35 shifts at 16 charged defects by a mean 0.02 eV (1.5% of their mean size) and at most 0.08, and 12 shifts at 6 neutral ones by a mean 0.04 eV (6%) and at most 0.15, at a deep defect in silicon. A cutoff of 600 eV with harder PAW files for the light elements moved 20 shifts by a mean 0.01 eV (0.7%). Like atoms' core levels in the perfect cells differ by up to 0.04 eV, and mostly by under 0.01, so a shift of under 0.1 eV means little. Searching 61 defects again, with three times the random moves, found a lower state at 7 of their 183 stable charges (4%).", "notes": ["In our tests on a few gas molecules, the frozen core of this PAW file for S made S 2p shifts about 6% larger than all-electron ΔSCF's in PySCF."], "lines": [{"line": "S 2p", "atom": "S1", "which": "the defect's own S", "neighbours_in_r²SCAN": "1 Si at 2.04 Å and 1 Ga at 2.20 Å", "Bader_charge_in_r²SCAN_e": -1.23, "against": "the line of S_O(0) in the same crystal", "shift_eV": {"r²SCAN": -1.5, "HSE06": -1.52, "PBEsol": -1.45}, "agreement_between_methods": "The three methods agree on the sign. They span 0.07 eV, or 5% of their mean size.", "parts_in_r²SCAN_eV": {"initial_state": -1.35, "screening": -0.15}, "alignment_and_images_included_in_r²SCAN_eV": -0.72, "reference_sites_in_r²SCAN": [{"neighbours": "2 Si at 2.07 to 2.08 Å", "Bader_charge_e": -1.41}]}, {"line": "Ga 2p", "atom": "Ga2", "which": "the defect's own Ga", "neighbours_in_r²SCAN": "3 O at 1.80 to 1.82 Å and 1 S at 2.20 Å", "Bader_charge_in_r²SCAN_e": 1.84, "against": "the line of Ga_Si(-1) in the same crystal", "shift_eV": {"r²SCAN": 0.01, "HSE06": 0.0, "PBEsol": 0.0}, "agreement_between_methods": "The three methods agree that it's within 0.1 eV of zero. They span 0.01 eV.", "parts_in_r²SCAN_eV": {"initial_state": 0.37, "screening": -0.36}, "alignment_and_images_included_in_r²SCAN_eV": 0.09, "reference_sites_in_r²SCAN": [{"neighbours": "4 O at 1.81 to 1.82 Å", "Bader_charge_e": 2.0}]}, {"line": "O 1s", "atom": "O5", "which": "the O whose bonds the defect changes most, or one of several such, which is on or near a site of its own, 1.8 Å from the nearest part of the defect", "neighbours_in_r²SCAN": "1 Si at 1.58 Å and 1 Ga at 1.82 Å", "Bader_charge_in_r²SCAN_e": -1.5, "against": "the line of O in the perfect crystal", "shift_eV": {"r²SCAN": -2.45, "HSE06": -2.45, "PBEsol": -2.36}, "agreement_between_methods": "The three methods agree on the sign. They span 0.09 eV, or 4% of their mean size.", "parts_in_r²SCAN_eV": {"initial_state": -1.95, "screening": -0.5}, "alignment_and_images_included_in_r²SCAN_eV": -0.64, "reference_sites_in_r²SCAN": [{"neighbours": "2 Si at 1.61 to 1.62 Å", "Bader_charge_e": -1.63}]}], "structure_in_r²SCAN": {"shape": "One S lies 0.68 Å from a 2-fold site of O, with 1 Si at 2.04 Å and 1 Ga at 2.20 Å. One Ga lies on a 4-fold site of Si, with 3 O at 1.80 to 1.82 Å and 1 S at 2.20 Å. Those two atoms are 2.20 Å apart.", "largest_force_eV_per_Å": 0.02, "triplet_above_the_closed_shell_at_this_structure_and_k_point_eV": 5.7, "nearest_and_most_shifted_atoms": {"columns": "atom, x, y and z (Å from the defect's middle), Bader charge (e), and initial-state shift (eV; Ga 2p, O 1s, S 2p and Si 2p) from its own site in the perfect crystal, or for one of the defect's own atoms from its reference", "rows": ["S1 -0.506 -0.628 0.747 -1.23 -1.35", "Ga2 0.506 0.628 -0.747 +1.84 +0.37", "O3 -0.254 2.202 -1.181 -1.49 -1.76", "O4 2.188 0.865 -0.105 -1.50 -1.87", "O5 0.540 -0.425 -2.236 -1.50 -1.95", "Si6 -2.289 0.238 1.218 +3.14 -1.01", "O7 -3.157 -0.987 1.818 -1.64 -0.87", "O8 0.537 -3.000 2.370 -1.64 -0.69", "O9 -2.171 1.397 2.348 -1.63 -0.77", "O10 -0.663 -3.618 0.061 -1.64 -0.69", "O11 2.350 -1.144 1.752 -1.63 -0.88", "Si12 -1.163 2.593 -2.421 +3.24 -1.23", "Si13 1.406 -1.705 -2.570 +3.24 -1.29", "O14 0.497 -0.690 3.679 -1.64 -0.80", "O15 -3.123 0.845 -0.033 -1.63 -0.80", "Si16 2.945 0.245 1.145 +3.24 -1.26", "O17 2.486 -1.290 -3.728 -1.63 -0.88"]}, "references": {"Ga_Si(-1)": "One Ga lies on a 4-fold site of Si, with 4 O at 1.81 to 1.82 Å.", "S_O(0)": "One S lies 0.62 Å from a 2-fold site of O, with 2 Si at 2.07 to 2.08 Å."}, "primitive_cell_Å": ["4.9192 0.0000 0.0000", "-2.4596 4.2602 0.0000", "0.0000 0.0000 5.4160"], "supercell_matrix": [[-2, 1, 0], [-2, -3, 0], [2, 1, 2]], "nearest_image_Å": 13}, "run_times": ["r²SCAN relaxation in VASP, with core levels and a triplet's single point, 3 runs (144 atoms): 690 to 1,478 s each on 16 vCPUs (AMD EPYC).", "r²SCAN relaxation of the perfect cell in VASP, with core levels (144 atoms): 308 s on 16 vCPUs (AMD EPYC).", "r²SCAN single point in VASP, and its Bader charges in critic2, 4 runs (144 atoms): 293 to 515 s each on 16 vCPUs (AMD EPYC).", "r²SCAN single points without a core hole and with each, in VASP, from a semilocal warm-up, 4 runs (144 atoms): 243 to 734 s each on 16 vCPUs (AMD EPYC, Intel Xeon).", "HSE06 single point without a core hole, in VASP, from a semilocal warm-up, 4 runs (144 atoms): 655 to 939 s each on 16 vCPUs (AMD EPYC, Intel Xeon).", "HSE06 single point with a core hole, in VASP, from a semilocal warm-up, 6 runs (144 atoms): 513 to 1,240 s each on 16 vCPUs (AMD EPYC, Intel Xeon).", "PBEsol single points without a core hole and with each, in VASP, from a semilocal warm-up, 4 runs (144 atoms): 153 to 410 s each on 16 vCPUs (AMD EPYC, Intel Xeon).", "PBEsol single point without a core hole, in VASP, from a semilocal warm-up (144 atoms): 79 s on 16 vCPUs (Intel Xeon)."]}